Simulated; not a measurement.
{"formula": "WMnP", "space_group": "Pnma", "property": "relaxed structure and formation energy", "method": {"name": "r²SCAN", "program": "our DFT code", "known_error": "On magnetic metals in our tests, it missed measured formation enthalpies by 0.08 eV per atom and volumes by 2% on average. Its competing phases and elements may have used any of our builds. Put on one zero, their energies agreed within 0.13 meV per atom in nine of ten, but about one magnetic run in fifty ended in another state."}, "notes": ["A learned potential took the relaxation's first steps, and DFT finished it. No distortion of lower symmetry was looked for, except any that an order of spins or orbitals brings, so the crystal may be unstable against one.", "The values with spin–orbit coupling rest on a further run, with no atom moved and the spins started along c. All the others leave it out. In our tests on six compounds, our DFT code and VASP differed by 0.01 eV per atom on average in the coupling's effect on the formation energy.", "The hull is built from a list of measured and predicted phases of these elements, in the same method. Most of those were relaxed by a learned potential and then loosely by DFT, which in a few left the potential's cell as it was.", "In our tests the cohesive energies of 22 transition metals missed by 0.4 eV per atom on average, and a compound carries its elements' errors in proportion.", "The states at the Fermi level are averaged over about 0.1 eV.", "The formation energy is relative to bcc W, antiferromagnetic δ-Mn (lower in r²SCAN than its usual form) and black P (measured enthalpies usually start from red P or else from white P, which lies higher).", "r²SCAN can give a metal moments that are too large, or that the real one lacks, and can choose the wrong order."], "values": {"formation_energy_eV_per_atom": -0.311, "energy_above_hull_meV_per_atom": 107, "cohesive_energy_eV_per_atom": 5.17, "band_gap_eV": 0.0, "states_at_fermi_level_per_eV_per_atom": 0.42, "unenhanced_sommerfeld_coefficient_mJ_per_K2_per_mol_of_atoms": 0.99, "density_g_per_cm3": 11.87, "volume_Å3_per_atom": 12.58, "magnetic_order": "antiferromagnetic", "kind_of_order_is_decided_in_this_method": true, "net_moment_μB_per_formula_unit": 0.0, "formation_energy_with_spin_orbit_eV_per_atom": -0.293, "band_gap_with_spin_orbit_eV": 0.0, "states_at_fermi_level_with_spin_orbit_per_eV_per_atom": 0.44, "dimensions_of_bonding": 3, "is_polar": false, "nearest_neighbours_Å": {"Mn–P": 2.27, "W–P": 2.45}, "neighbours": {"W": "5 P (1 at 2.45, 2 at 2.54 and 2 at 2.61 Å), 6 Mn (3 at 2.75, 1 at 2.80 and 2 at 2.88 Å) and 4 W (2 at 3.04 and 2 at 3.11 Å)", "Mn": "4 P (1 at 2.27, 1 at 2.30 and 2 at 2.37 Å), 2 Mn at 2.57 Å and 6 W (3 at 2.75, 1 at 2.80 and 2 at 2.88 Å) [MnP₄ tetrahedron, angles 93 to 117°]", "P": "4 Mn (1 at 2.27, 1 at 2.30 and 2 at 2.37 Å) and 5 W (1 at 2.45, 2 at 2.54 and 2 at 2.61 Å)"}, "lowest_mixture_of_other_formulas": [{"formula": "Mn2P", "space_group": "Pnma", "share_of_atoms": 0.5, "formation_energy_eV_per_atom": -0.553, "structure_is_by_analogy": true}, {"formula": "WP", "space_group": "P-6m2", "share_of_atoms": 0.333, "formation_energy_eV_per_atom": -0.426, "structure_is_by_analogy": true}, {"formula": "W", "share_of_atoms": 0.167}], "energy_above_that_mixture_meV_per_atom": 107}, "structure": {"cell": {"a": 5.793, "b": 3.733, "c": 6.98}, "sites": [["W", "4c", 0.0408, 0.25, 0.1681], ["Mn", "4c", 0.1382, 0.25, 0.5543], ["P", "4c", 0.2534, 0.25, 0.865]], "relaxed_in": "r²SCAN", "before_relaxation": {"source": "a calculated one from the Alexandria database", "space_group": "Pnma", "cell": {"a": 6.008, "b": 3.602, "c": 6.859}, "sites": [["W", "4c", 0.0242, 0.25, 0.1729], ["Mn", "4c", 0.1457, 0.25, 0.5614], ["P", "4c", 0.2764, 0.25, 0.8771]]}}, "notes_on_the_results": {"notes": ["Through its 5 P, W shares edges with 6 W and 6 Mn, and corners with 8 W (W–P–W 133 to 142°) and 8 Mn. Through its 4 P, Mn shares edges with 6 W and 2 Mn, and corners with 8 W and 8 Mn (Mn–P–Mn 104 to 128°).", "The Mn₂P in the mixture lies 18 meV per atom below a measured form, which is in space group P-62m (COD 1539073).", "Another structure of this formula, one built by analogy in space group P-62m, lies 15 meV per atom above the crystal."]}, "run_times": {"relaxation_and_ground_state": ["The learned potential PET-OMat, first guess at the structure, which DFT may not use (12 atoms): 9 s on 4 vCPUs (Intel Xeon).", "Our DFT code, r²SCAN single point, 6 runs (12 atoms): from 12 s (280 k-points, light settings) to 32 s (280 k-points, spin-polarised, light settings) on 4 vCPUs (AMD EPYC), summing to 2.3 min.", "Our DFT code, r²SCAN single point, 19 runs (spin-polarised): from 10 s (12 atoms, 280 k-points, light settings) to 47 s (24 atoms, 189 k-points, light settings) on 16 vCPUs (AMD EPYC), summing to 6.3 min.", "Our DFT code, r²SCAN relaxation, 6 runs: from 16 s (12 atoms, 240 k-points, 11 steps) to 63 s (24 atoms, 128 k-points, spin-polarised, 9 steps) on 16 vCPUs (AMD EPYC), summing to 3.8 min.", "Our DFT code, r²SCAN single point, 2 runs (12 atoms, spin-polarised, light settings): 17 s (320 k-points) and 20 s (280 k-points) on 16 vCPUs (AMD EPYC).", "Our DFT code, r²SCAN single point with band energies (12 atoms, 540 k-points, bands at 395 k-points, spin-polarised): 37 s on 16 vCPUs (AMD EPYC).", "Our DFT code, r²SCAN single point with density of states (12 atoms, 160 k-points, 1,280-point k-mesh for the density of states, spin-polarised): 19 s on 16 vCPUs (AMD EPYC).", "Our DFT code, r²SCAN+SOC single point with density of states (12 atoms, 160 k-points, 1,280-point k-mesh for the density of states): 53 s on 16 vCPUs (AMD EPYC).", "Together these used 3.5 vCPU-hours."]}}